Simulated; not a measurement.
{"material": "amorphous SiO₂/largely crystalline HfO₂ with an oxide layer of 75% C and 25% Al", "family": "dipole layers between amorphous silica and largely crystalline hafnia", "design": {"dopant": "C", "codopant": "Al", "share": 25}, "added_cations_1e14_per_cm2": {"Al": 1.81, "C": 5.44}, "method": "Learned potentials made this structure. NEP89 quenched the two films, and PET-MAD relaxed them, and then, with every mass set to 25 u, melted the middle of the stack at 5000 K, held it at 3200 K for 4.5 ps, cooled it to 1400 K in 9 ps and then to 100 K, and relaxed it. r²SCAN at 500 eV (PAW, Γ point, dipole correction) then relaxed it for up to 12 steps, towards 0.12 eV/Å. Atoms tagged 0 stayed where the potentials put them, and those tagged 2 moved as one body. The undoped stacks' and crystalline oxides' values were calculated beforehand in the DFT code, with the same PAW files. A threshold shift is the vacuum step of a blank, which is the same stack with a layer of HfO₂, less this stack's. In trials with C alone, no chain of bonds joined the silica to the hafnia in 12 of 16 cells. The shift of such a cell is that of two separate faces with the oxide between them, and not of a bonded gate stack. About half of the carbon was free CO₂.", "check_against_measurements": "This method missed its check: for six elements, differences between mean shifts were 0.32 V off, where 0.25 was allowed and predicting no change gives 0.44. That supports a large change's direction, and not its size. The other quantities are unchecked. Measured with Al alone, in other stacks: +40 mV for each 10¹⁴/cm² (Suarez-Segovia et al., IEEE Electron Device Letters), and +0.12 V for 0.56 nm of its oxide (Zheng et al., IEEE Transactions on Electron Devices, 2022). No measured shift was compared for C.", "limits": "There is no silicon channel, gate metal or fixed charge, and the layer was put at the interface by hand. The potentials have no explicit long-range electrostatics. PET-MAD's energies favour large dipoles more than r²SCAN's do, so it probably exaggerates differences between layers. The slab's free faces can set its gap. The melt's height is fixed by an assumed volume for each oxide, which the added thickness mostly repeats.", "note": "This is one small glass. Its step scatters from glass to glass by 0.6 to 1.2 V, depending on the layer, so only the mean of many is a prediction. A state's shares are as the DFT code divides it among the atoms, and another division would give other shares.", "zero_of_the_shifts": "The blank only adds HfO₂ to HfO₂, which should shift nothing, yet its vacuum step lies 0.26 ± 0.05 V from that of the stack with no layer, for an unknown cause. So the zero of these shifts is unsure by about that much, and those from the blank were mostly more negative than the measured ones.", "threshold_shift_of_all_cells_V": {"mean": -0.354, "standard_error": 0.119, "cells": 121, "mean_from_the_stack_with_no_layer": -0.088}, "r2SCAN": {"vacuum_step_hafnia_less_silica_eV": -0.244, "slab_gap_eV": 4.33, "highest_filled_state_shares": {"O": 0.96, "Si": 0.0, "Hf": 0.04, "C": 0.0, "Al": 0.0}, "lowest_empty_state_shares": {"O": 0.37, "Si": 0.0, "Hf": 0.59, "C": 0.04, "Al": 0.0}, "threshold_shift_V": -0.762, "largest_force_left_eV_per_angstrom": 0.088, "dopants": {"Al": {"effective_coordination_number": 4.25, "oxygen_bond_angstrom": 1.793, "share_of_its_oxygens_on_Si": 0.33, "share_of_its_oxygens_on_Hf": 0.44}, "C": {"effective_coordination_number": 2.57, "oxygen_bond_angstrom": 1.238, "share_of_its_oxygens_on_Si": 0.0, "share_of_its_oxygens_on_Hf": 0.69}}, "Si_O_Si_bridges": 47, "oxygens_on_one_Si": 2, "O_O_bonds": 0}, "structure_from_the_learned_potentials": {"cell_angstrom": [10.5, 10.5, 30.0], "elements": "O Si O Si O O O O O O Si O Si O O O O Si O Si O O O Si O O Si O O O O Si Si Si O O Si O Si O O O O O O O Si Si Si O Si O Si Si O Si O O O O Si O Si Si O O O O O O Si O O Hf O O Hf Hf Hf Hf O Hf O O Hf O Hf Hf Hf Hf O Hf O O O Hf O O Hf Hf O O O O O O O O O O O Hf Hf O O O O O Hf O Hf Hf O Hf Hf O O O Hf O O O O O O O Hf O O O O O O O C C O C O O C O C O O O O O O Al O O Al O O C O", "tags": "01110011101001001010010001100110000011100011000111010000011110111111101121121222211212222111122112211222212212121121222121121112222112111112121111111111111111111111111", "positions_angstrom": [[3.092, 1.121, 7.655], [0.215, 8.695, 11.46], [5.414, 5.879, 9.803], [5.815, 9.157, 10.916], [2.183, 6.984, 5.864], [3.866, 6.94, 7.904], [2.809, 0.765, 11.591], [10.184, 8.229, 9.99], [6.236, 10.396, 11.854], [9.058, 6.115, 8.573], [2.785, 9.853, 10.786], [5.565, 9.463, 7.497], [1.804, 0.98, 8.621], [0.211, 5.769, 10.552], [3.583, 2.873, 5.841], [0.832, 9.074, 6.502], [9.357, 1.387, 10.026], [8.568, 6.41, 7.063], [1.993, 10.08, 9.398], [7.041, 9.083, 8.058], [3.903, 4.361, 8.138], [10.359, 7.532, 12.538], [1.005, 6.893, 8.176], [4.42, 4.039, 6.624], [9.868, 6.897, 6.173], [5.845, 7.73, 11.723], [6.734, 1.452, 11.817], [9.535, 0.22, 5.494], [8.294, 2.97, 8.124], [8.281, 1.486, 12.402], [4.268, 9.325, 10.484], [8.001, 0.454, 6.027], [0.483, 0.132, 6.229], [3.167, 1.306, 6.05], [6.786, 10.088, 5.289], [8.024, 4.979, 6.44], [2.914, 4.989, 11.776], [6.699, 4.992, 12.184], [8.28, 4.991, 11.572], [7.524, 7.674, 7.305], [7.779, 2.079, 5.848], [0.487, 0.898, 7.676], [6.854, 8.999, 9.662], [9.444, 5.1, 12.688], [7.997, 10.326, 7.556], [5.934, 3.531, 6.83], [3.774, 6.914, 6.26], [8.228, 2.495, 9.656], [1.901, 2.087, 11.298], [1.845, 8.789, 11.563], [7.532, 3.424, 6.772], [4.31, 5.203, 12.522], [3.947, 5.738, 9.011], [5.308, 9.598, 5.9], [4.627, 8.132, 5.548], [0.841, 7.464, 6.652], [4.285, 0.281, 5.482], [6.815, 1.901, 10.221], [7.885, 6.381, 10.804], [9.984, 10.055, 11.865], [9.648, 1.11, 11.611], [4.343, 5.45, 5.796], [10.351, 6.753, 9.319], [6.266, 6.302, 11.107], [8.546, 3.788, 10.584], [1.678, 5.583, 12.672], [1.687, 2.179, 9.684], [2.923, 5.654, 10.269], [5.818, 2.441, 12.649], [1.712, 0.873, 5.418], [0.21, 5.998, 12.175], [2.691, 3.394, 11.73], [3.682, 3.1, 22.704], [8.181, 9.661, 17.55], [7.656, 4.93, 21.082], [8.882, 8.346, 24.659], [4.771, 9.722, 17.724], [10.179, 3.095, 24.287], [2.268, 8.348, 23.186], [4.931, 3.096, 24.288], [6.402, 10.096, 22.896], [6.507, 1.406, 19.468], [10.195, 10.465, 17.319], [8.931, 6.595, 22.701], [0.852, 8.608, 18.036], [8.882, 1.348, 24.658], [10.179, 6.595, 24.286], [10.18, 10.095, 24.288], [7.516, 1.346, 23.183], [8.924, 3.373, 20.685], [0.482, 0.539, 14.605], [3.248, 3.034, 20.364], [7.863, 2.982, 18.856], [8.931, 10.095, 22.701], [3.633, 8.349, 24.662], [9.422, 9.615, 20.656], [4.02, 0.738, 16.645], [3.632, 4.852, 24.663], [2.266, 4.849, 23.187], [1.292, 6.437, 20.497], [4.779, 7.632, 18.637], [0.823, 4.846, 24.709], [3.632, 1.349, 24.661], [8.882, 4.847, 24.659], [1.154, 6.598, 22.898], [2.334, 1.805, 14.503], [8.932, 3.096, 22.7], [6.076, 8.345, 24.707], [7.619, 1.709, 21.112], [6.404, 3.095, 22.898], [2.135, 4.694, 16.361], [4.93, 10.095, 24.288], [3.261, 2.433, 16.434], [7.81, 8.404, 21.068], [6.075, 1.346, 24.709], [2.436, 2.503, 18.467], [1.153, 3.096, 22.899], [1.154, 10.098, 22.899], [7.517, 4.846, 23.183], [5.016, 3.753, 16.782], [2.266, 1.347, 23.187], [8.551, 6.623, 20.391], [2.394, 8.223, 21.049], [7.516, 8.346, 23.184], [2.928, 9.968, 20.345], [2.421, 4.786, 20.964], [2.789, 9.482, 18.351], [3.682, 10.097, 22.703], [4.93, 6.595, 24.287], [6.402, 6.595, 22.896], [3.682, 6.599, 22.703], [8.719, 4.799, 17.873], [10.112, 5.219, 20.409], [0.824, 8.346, 24.711], [10.305, 7.811, 20.839], [2.524, 1.322, 21.047], [0.521, 1.534, 18.414], [6.493, 0.416, 17.651], [10.486, 2.361, 20.078], [0.824, 1.345, 24.711], [0.796, 8.487, 16.103], [6.075, 4.845, 24.709], [6.167, 4.454, 14.911], [4.873, 10.433, 19.645], [8.749, 3.592, 17.983], [1.326, 1.354, 15.089], [5.065, 2.746, 19.805], [6.032, 7.469, 18.558], [6.511, 7.379, 14.517], [3.185, 6.692, 15.848], [2.644, 5.713, 16.108], [6.565, 8.33, 17.665], [5.814, 8.158, 14.98], [1.466, 6.831, 18.619], [8.373, 0.174, 19.338], [4.26, 3.43, 14.751], [1.242, 1.785, 16.341], [9.298, 8.285, 18.632], [0.448, 1.993, 12.024], [10.237, 9.772, 15.616], [5.082, 8.942, 15.455], [6.751, 6.676, 19.186], [5.448, 4.035, 13.211], [0.77, 10.221, 19.674], [9.621, 2.783, 17.476], [5.208, 3.914, 15.538], [8.542, 9.488, 15.624]]}, "structure_after_r2SCAN": {"cell_angstrom": [10.5, 10.5, 30.0], "elements": "O Si O Si O O O O O O Si O Si O O O O Si O Si O O O Si O O Si O O O O Si Si Si O O Si O Si O O O O O O O Si Si Si O Si O Si Si O Si O O O O Si O Si Si O O O O O O Si O O Hf O O Hf Hf Hf Hf O Hf O O Hf O Hf Hf Hf Hf O Hf O O O Hf O O Hf Hf O O O O O O O O O O O Hf Hf O O O O O Hf O Hf Hf O Hf Hf O O O Hf O O O O O O O Hf O O O O O O O C C O C O O C O C O O O O O O Al O O Al O O C O", "tags": "01110011101001001010010001100110000011100011000111010000011110111111101121121222211212222111122112211222212212121121222121121112222112111112121111111111111111111111111", "positions_angstrom": [[3.092, 1.121, 7.655], [0.226, 8.681, 11.439], [5.409, 5.862, 9.798], [5.814, 9.132, 10.908], [2.183, 6.984, 5.864], [3.866, 6.94, 7.904], [2.799, 0.751, 11.575], [10.177, 8.219, 9.977], [6.246, 10.363, 11.844], [9.058, 6.115, 8.573], [2.788, 9.84, 10.772], [5.565, 9.463, 7.497], [1.804, 0.98, 8.621], [0.205, 5.76, 10.546], [3.583, 2.873, 5.841], [0.832, 9.074, 6.502], [9.369, 1.386, 10.003], [8.568, 6.41, 7.063], [1.993, 10.076, 9.385], [7.041, 9.083, 8.058], [3.903, 4.361, 8.138], [10.357, 7.526, 12.517], [1.005, 6.893, 8.176], [4.42, 4.039, 6.624], [9.868, 6.897, 6.173], [5.816, 7.71, 11.717], [6.738, 1.418, 11.796], [9.535, 0.22, 5.494], [8.294, 2.97, 8.124], [8.286, 1.457, 12.373], [4.273, 9.323, 10.464], [8.001, 0.454, 6.027], [0.483, 0.132, 6.229], [3.167, 1.306, 6.05], [6.786, 10.088, 5.289], [8.024, 4.979, 6.44], [2.911, 4.991, 11.757], [6.687, 4.958, 12.193], [8.261, 4.976, 11.583], [7.524, 7.674, 7.305], [7.779, 2.079, 5.848], [0.487, 0.898, 7.676], [6.852, 8.979, 9.656], [9.44, 5.091, 12.679], [7.997, 10.326, 7.556], [5.934, 3.531, 6.83], [3.774, 6.914, 6.26], [8.23, 2.486, 9.653], [1.909, 2.085, 11.295], [1.856, 8.758, 11.531], [7.532, 3.424, 6.772], [4.325, 5.217, 12.469], [3.947, 5.738, 9.011], [5.308, 9.598, 5.9], [4.627, 8.132, 5.548], [0.841, 7.464, 6.652], [4.285, 0.281, 5.482], [6.824, 1.865, 10.197], [7.854, 6.36, 10.815], [10.011, 10.052, 11.821], [9.658, 1.103, 11.587], [4.343, 5.45, 5.796], [10.352, 6.745, 9.315], [6.233, 6.267, 11.131], [8.532, 3.775, 10.59], [1.677, 5.575, 12.657], [1.698, 2.179, 9.679], [2.907, 5.66, 10.252], [5.809, 2.408, 12.608], [1.712, 0.873, 5.418], [0.203, 5.986, 12.17], [2.708, 3.393, 11.714], [3.383, 3.08, 22.428], [7.988, 9.64, 17.274], [7.376, 4.903, 20.813], [8.584, 8.326, 24.382], [4.551, 9.645, 17.494], [9.88, 3.075, 24.011], [1.969, 8.327, 22.91], [4.632, 3.075, 24.012], [6.104, 10.075, 22.62], [6.259, 1.366, 19.191], [10.039, 10.355, 17.04], [8.633, 6.574, 22.425], [0.648, 8.544, 17.782], [8.583, 1.328, 24.382], [9.88, 6.574, 24.01], [9.882, 10.074, 24.011], [7.217, 1.325, 22.907], [8.635, 3.354, 20.392], [0.394, 0.426, 14.392], [2.991, 3.009, 20.138], [7.565, 2.961, 18.586], [8.632, 10.074, 22.425], [3.334, 8.328, 24.386], [9.166, 9.594, 20.391], [3.8, 0.689, 16.45], [3.334, 4.832, 24.386], [1.968, 4.828, 22.911], [1.006, 6.4, 20.235], [4.576, 7.501, 18.28], [0.524, 4.826, 24.433], [3.334, 1.328, 24.385], [8.584, 4.827, 24.383], [0.855, 6.577, 22.622], [2.17, 1.799, 14.322], [8.634, 3.076, 22.424], [5.777, 8.324, 24.43], [7.343, 1.655, 20.833], [6.106, 3.075, 22.622], [1.952, 4.632, 16.144], [4.632, 10.074, 24.012], [3.054, 2.386, 16.279], [7.522, 8.42, 20.772], [5.776, 1.325, 24.433], [2.181, 2.454, 18.239], [0.855, 3.076, 22.623], [0.855, 10.077, 22.622], [7.218, 4.825, 22.907], [4.829, 3.66, 16.702], [1.967, 1.327, 22.911], [8.27, 6.619, 20.166], [2.115, 8.198, 20.769], [7.217, 8.326, 22.907], [2.683, 9.937, 20.101], [2.116, 4.753, 20.698], [2.57, 9.399, 18.103], [3.383, 10.077, 22.427], [4.631, 6.575, 24.011], [6.104, 6.575, 22.62], [3.384, 6.578, 22.426], [8.351, 4.552, 17.203], [9.797, 5.21, 20.046], [0.526, 8.326, 24.434], [10.036, 7.791, 20.601], [2.261, 1.297, 20.782], [0.251, 1.457, 18.189], [6.27, 0.349, 17.391], [10.233, 2.386, 19.799], [0.526, 1.325, 24.435], [0.606, 8.368, 15.854], [5.776, 4.824, 24.433], [6.09, 4.347, 14.898], [4.647, 10.343, 19.389], [8.413, 3.406, 17.562], [1.169, 1.297, 14.895], [4.796, 2.664, 19.568], [5.838, 7.385, 18.232], [6.336, 7.204, 14.46], [3.054, 6.621, 15.683], [2.49, 5.649, 15.926], [6.374, 8.296, 17.404], [5.636, 8.037, 14.823], [1.228, 6.758, 18.363], [8.244, 0.218, 19.017], [4.157, 3.398, 14.629], [1.031, 1.734, 16.129], [9.066, 8.269, 18.393], [0.442, 2.009, 11.993], [10.065, 9.663, 15.353], [4.892, 8.873, 15.185], [6.563, 6.588, 18.853], [5.406, 3.989, 13.18], [0.546, 10.191, 19.424], [9.249, 2.492, 17.18], [5.085, 3.833, 15.474], [8.362, 9.443, 15.348]]}, "run_times": ["melt and quench of 2 cells with the learned potential PET-MAD, 64 runs (167 atoms): 2,160 to 5,905 s each on 4 vCPUs (AMD EPYC, Intel Xeon).", "r²SCAN relaxation, 125 runs (167 atoms): 148 to 845 s each on 16 vCPUs (AMD EPYC, Intel Xeon).", "HSE06 single point, 4 runs (167 atoms): 375 to 515 s each on 16 vCPUs (AMD EPYC)."]}